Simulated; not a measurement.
{"formula": "Ba2SrTe2", "space_group": "P4/mbm", "property": "electric field gradients and quadrupole couplings", "method": {"name": "r²SCAN+rVV10", "program": "dft", "known_error": "In our tests on 74 crystals, 83 quadrupole couplings of various elements lay typically 10% from the measured ones, and within 25% four times in five, though small ones can be far off."}, "notes": ["The gradients are for atoms at rest. Vzz is the tensor's principal value of largest size. A coupling is the size of eQVzz/h, for the isotope's tabulated quadrupole moment Q (Stone, IAEA, INDC(NDS)-0833, 2021).", "Spin–orbit coupling is left out, which can move the gradients at and beside Te. In our tests it moved some heavy elements' by next to nothing, and Bi's in Bi₂Se₃ by over half."], "caution": "Some of these results are doubtful; see the notes after them.", "structure": {"cell": {"a": 9.113, "c": 4.797}, "sites": [["Ba", "4g", 0.1507, 0.6507, 0], ["Sr", "2b", 0, 0, 0.5], ["Te", "4h", 0.3444, 0.8444, 0.5]], "relaxed_in": "r²SCAN+rVV10", "starting_structure": "a calculated one from the Alexandria database"}, "values": {"sites": {"Ba": {"Vzz_1e21_V_per_m2": -4.41, "asymmetry": 0.32, "Vzz_axis": "along c", "isotope": "137Ba", "quadrupole_coupling_size_MHz": 25.2, "highest_NQR_line_MHz": 12.8}, "Sr": {"Vzz_1e21_V_per_m2": -5.26, "asymmetry": 0.0, "isotope": "87Sr", "quadrupole_coupling_size_MHz": 38.8, "highest_NQR_line_MHz": 6.46}, "Te": {"Vzz_1e21_V_per_m2": -4.88, "asymmetry": 0.61}}}, "ground_state": {"method": "r²SCAN+rVV10", "program": "dft", "energy_above_hull_meV_per_atom": 47, "magnetic_order": "none"}, "notes_on_the_results": {"notes": ["At Sr and Te, a coarser mesh of k-points may change the gradient by up to a quarter, or by 0.04 × 10²¹ V/m² where it is small."]}, "run_times": {"this_property": ["r²SCAN+rVV10 single point with electric field gradients, 2 runs (10 atoms): 16 s (450 k-points) and 21 s (1,000 k-points) on 16 vCPUs (AMD EPYC)."]}}